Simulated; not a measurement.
{"formula": "Mn2Co2Al7", "space_group": "C2/m", "property": "dilute substitutional solute", "of": {"solute": "Ru"}, "method": {"name": "r²SCAN supercell, relaxed in a fixed cell and corrected for its strain", "program": "dft", "known_error": "In pure non-magnetic metals, plain r²SCAN missed 22 measured heats of solution by 0.13 eV on average and up to 0.5, 32 changes of volume by 0.6 Å³ and up to 3.8, with transition metals' the worst, and 18 bindings with a vacancy by 0.07 eV and up to 0.2, and all three heats at saturation were 0.3 to 0.7 eV too high; no compound was checked; no magnet was checked in this functional."}, "notes": ["One atom of Ru took the place of one of Co or Mn or Al in an antiferromagnetic supercell of 66 atoms that repeats every 9.9 Å, and the atoms were relaxed in the fixed cell. Each of five unlike sites was calculated.", "An element's sites are numbered in the order in which the structure lists them.", "The remaining notes are on the crystal's structure and ground state.", "r²SCAN puts the magnetic metals Cr, Fe and Co too low in energy beside many of their compounds, so one that has been made can seem unstable, most of all where that element is among its competing phases.", "r²SCAN can give a metal moments that are too large, or that the real one lacks, and can choose the wrong order."], "caution": "The crystal's structure or ground state is in some doubt; see the notes after the results.", "values": {"replaces": "Co", "heat_of_solution_from_its_element_eV": -1.68, "chemical_potential_of_the_replaced_atom_for_that_heat_from_its_element_eV": -1.03, "heat_of_solution_at_saturation_eV": 0.31, "change_of_volume_Å3_per_solute_atom": 4.9, "solute_moment_μB": 0.1}, "structure": {"cell": {"a": 6.356, "b": 7.558, "c": 6.446, "beta": 104.35}, "sites": [["Mn", "4i", 0.39, 0, 0.6539], ["Co", "4g", 0, 0.2998, 0], ["Al", "2c", 0, 0, 0.5], ["Al", "4i", 0.1806, 0, 0.94], ["Al", "8j", 0.2121, 0.3004, 0.6938]], "relaxed_in": "r²SCAN", "starting_structure": "a calculated one from the Alexandria database"}, "ground_state": {"method": "r²SCAN", "program": "dft", "energy_above_hull_meV_per_atom": 78, "magnetic_order": "antiferromagnetic"}, "notes_on_the_results": {"notes": ["Its heat of solution on Co is −1.68 eV, counted from hcp Ru (space group P6_3/mmc), so dissolving it gives off heat. By these energies the host lies above a mixture of other phases, and so can't grow in equilibrium. The conditions that those would set stand in for its growth, and of them the one that favours the solute most is taken, with a chemical potential, counted from the element at 0 K, of −1.03 eV for Co, in equilibrium with solid Co₂Al₅ from the Materials Project, solid MnAl from the Materials Project and solid Mn₃Al₅ from Alexandria. The heat would be −1.46 eV on Mn, 0.05 eV on Al1, 0.27 eV on Al2 and 0.48 eV on Al3, in the growth that favours each. So those differences needn't be site preferences. The Ru prefers the site of Co to that of Mn by 0.21 eV where the host is grown poorest in Co or Mn, and the site of Co to that of Mn by 0.10 eV where it is poorest in Al. At saturation the heat on Co is 0.31 eV, with chemical potentials, counted from the elements at 0 K, of −1.99 eV for Ru and −1.03 eV for Co, in equilibrium with solid Co₂Al₅ from the Materials Project, solid MnAl from the Materials Project, solid RuAl₂ from the Materials Project and solid Mn₃Al₅ from Alexandria. That heat depends on how stable solid Mn₃Al₅ really is, for which only a predicted structure was used. The higher the heat at saturation, the less dissolves. The host lies 78 meV per atom above its competing phases of other formulas, and is taken as level with them for the chemical potentials, which is a convention: setting them by the host and some of those phases could move a heat by many times that much.", "With the Ru on Co, relaxing moves the nearest atoms: 8 Al by 0.03 Å outwards on average; 2 Mn by 0.06 Å outwards. The Ru ends 0.05 Å off the site, and as nearest neighbours has 8 Al at 2.50 to 2.66 Å and 2 Mn at 2.73 Å. By the cell's stress and the host's bulk modulus, each atom of Ru would swell the crystal by 4.9 Å³, or 36% of a mean atom's volume. The Ru has a moment of 0.12 μB. A real solute's may fluctuate or be screened, which this calculation can't show, and its size and heat depend on it. The cell has a net moment of 1.36 μB, against the solute's.", "On Mn the Ru would change the volume by +2.7 Å³, has a moment of 0.31 μB, and has 8 Al at 2.38 to 2.58 Å, 1 Mn at 2.69 Å and 2 Co at 2.80 Å. On Al1 it would change the volume by +2.6 Å³, has a moment of 0.48 μB, and has 2 Mn at 2.57 Å and 10 Al at 2.66 to 2.73 Å. On Al2 it would change the volume by +0.4 Å³, has a moment of 0.23 μB, and has 6 Al at 2.49 to 2.73 Å, 1 Mn at 2.55 Å and 4 Co at 2.70 to 2.74 Å. On Al3 it would change the volume by +1.1 Å³, has next to no moment, and has 3 Mn at 2.44 to 2.61 Å, 5 Al at 2.58 to 2.78 Å and 2 Co at 2.76 to 2.90 Å.", "No site between the atoms was calculated. Each cell was relaxed again after the Ru had been pushed 0.3 Å off its place, so that no symmetry could hold it. That gained no more than 0.02 eV. A lower form may still have been missed. Zero-point motion and the entropy of vibrations are left out.", "The remaining notes are on the crystal's structure and ground state.", "Against the structure on which the magnetic orders were first compared, the lowest one's relaxation strains the crystal by up to 2.0% and shifts atoms by up to 0.05 Å."]}, "run_times": {"this_property": ["Choice of a supercell: 2 s on 16 vCPUs (AMD EPYC).", "r²SCAN single point (22 atoms, 540 k-points, spin-polarised): 8 s on one H100 GPU.", "r²SCAN single point, 17 runs (spin-polarised): from 53 s (66 atoms, 3×3×3 k-mesh) to 13 min (66 atoms, 180 k-points) on 16 vCPUs, summing to 88 min.", "r²SCAN relaxation in a fixed cell, 15 runs (66 atoms, 3×3×3 k-mesh, spin-polarised): from 74 s (4 steps) to 8.9 min (8 steps) on 16 vCPUs, summing to 56 min.", "Together these used 38 vCPU-hours and 8 s of an H100.", "Its runs, timed or not, include those on the perfect crystal, but not any shared ones behind its elements' energies and its competing phases."]}}